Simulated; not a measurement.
{"formula": "La3CuGa3Ge2", "space_group": "P-62m", "property": "relaxed structure and formation energy", "method": {"name": "r²SCAN", "program": "dft", "known_error": "On alloys and other crystals with few anions or none in our tests, it missed measured formation enthalpies by 0.05 eV per atom and volumes by 1.5% on average. Its competing phases and elements may have used any of our builds. Put on one zero, their energies agreed within 0.13 meV per atom in nine of ten, but about one magnetic run in fifty ended in another state."}, "notes": ["A learned potential took the relaxation's first steps, and DFT finished it. No distortion of lower symmetry was looked for, except any that an order of spins or orbitals brings, so the crystal may be unstable against one.", "The hull is built from a list of measured and predicted phases of these elements, in the same method. Most of those were relaxed by a learned potential and then loosely by DFT, which in a few left the potential's cell as it was.", "In our tests the cohesive energies of 22 transition metals missed by 0.4 eV per atom on average, and a compound carries its elements' errors in proportion.", "The states at the Fermi level are averaged over about 0.1 eV.", "The formation energy is relative to double hcp La, fcc Cu, α-Ga and diamond Ge.", "Our list of phases has no other structure of this formula, so none was compared."], "structure": {"cell": {"a": 7.361, "c": 4.33}, "sites": [["La", "3f", 0.399, 0, 0], ["Cu", "1a", 0, 0, 0], ["Ga", "3g", 0.7775, 0, 0.5], ["Ge", "2d", "1/3", "2/3", 0.5]], "relaxed_in": "r²SCAN", "before_relaxation": {"source": "a calculated one from the Alexandria database", "space_group": "P-62m", "cell": {"a": 7.379, "c": 4.35}, "sites": [["La", "3f", 0.3991, 0, 0], ["Cu", "1a", 0, 0, 0], ["Ga", "3g", 0.7731, 0, 0.5], ["Ge", "2d", "1/3", "2/3", 0.5]]}}, "values": {"formation_energy_eV_per_atom": -0.682, "energy_above_hull_meV_per_atom": 136, "cohesive_energy_eV_per_atom": 4.23, "band_gap_eV": 0.0, "states_at_fermi_level_per_eV_per_atom": 0.47, "unenhanced_sommerfeld_coefficient_mJ_per_K2_per_mol_of_atoms": 1.12, "density_g_per_cm3": 6.82, "volume_Å3_per_atom": 22.58, "magnetic_order": "none", "dimensions_of_bonding": 3, "is_polar": false, "nearest_neighbours_Å": {"Cu–Ga": 2.71, "La–Cu": 2.94, "Ga–Ge": 2.95}, "neighbours": {"La": "1 Cu at 2.94 Å, 4 Ge at 3.12 Å, 6 Ga (4 at 3.34 and 2 at 3.53 Å) and 4 La at 3.90 Å", "Cu": "6 Ga at 2.71 Å and 3 La at 2.94 Å", "Ga": "2 Cu at 2.71 Å, 2 Ga at 2.84 Å, 2 Ge at 2.95 Å and 6 La (4 at 3.34 and 2 at 3.53 Å)", "Ge": "3 Ga at 2.95 Å and 6 La at 3.12 Å"}, "lowest_mixture_of_other_formulas": [{"formula": "LaGa2", "space_group": "P6/mmm", "share_of_atoms": 0.5, "formation_energy_eV_per_atom": -0.819, "structure_is_from": "the Materials Project"}, {"formula": "La3Cu2Ge4", "space_group": "C2/m", "share_of_atoms": 0.5, "formation_energy_eV_per_atom": -0.818, "structure_is_from": "Alexandria"}], "energy_above_that_mixture_meV_per_atom": 136}, "notes_on_the_results": {"notes": ["No lower state came from starting with parallel or opposed spins."]}, "run_times": {"relaxation_and_ground_state": ["The learned potential PET-MAD, first guess at the structure, which DFT may not use (9 atoms): 9 s on 4 vCPUs (AMD EPYC).", "r²SCAN single point, 9 runs: from 19 s (9 atoms, 200 k-points, light settings) to 63 s (18 atoms, 100 k-points, spin-polarised, light settings) on 4 vCPUs (Intel Xeon), summing to 5.5 min.", "r²SCAN single point, 3 runs (18 atoms, spin-polarised, light settings): from 32 s (100 k-points) to 61 s (144 k-points) on 16 vCPUs (Intel Xeon), summing to 2.5 min.", "r²SCAN relaxation (9 atoms, 225 k-points, 6 steps): 28 s on 4 vCPUs (Intel Xeon).", "r²SCAN single point with band energies (9 atoms, 243 k-points, bands at 116 k-points): 19 s on 16 vCPUs (Intel Xeon).", "Together these used 69 vCPU-minutes."]}}